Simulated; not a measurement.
{"formula": "Nb3Al", "space_group": "Pm-3n", "property": "dilute substitutional solute", "of": {"solute": "V"}, "method": {"name": "r²SCAN supercell, relaxed in a fixed cell and corrected for its strain", "program": "dft", "known_error": "In pure non-magnetic metals, plain r²SCAN missed 22 measured heats of solution by 0.13 eV on average and up to 0.5, 32 changes of volume by 0.6 Å³ and up to 3.8, with transition metals' the worst, and 18 bindings with a vacancy by 0.07 eV and up to 0.2, and all three heats at saturation were 0.3 to 0.7 eV too high; no compound was checked."}, "notes": ["One atom of V took the place of one of Al or Nb in a supercell of 64 atoms that repeats every 10.4 Å, and the atoms were relaxed in the fixed cell. Each of two unlike sites was calculated."], "values": {"replaces": "Al", "heat_of_solution_from_its_element_eV": -0.61, "chemical_potential_of_the_replaced_atom_for_that_heat_from_its_element_eV": -1.05, "heat_of_solution_at_saturation_eV": -0.46, "change_of_volume_Å3_per_solute_atom": -1.5}, "structure": {"cell": {"a": 5.184}, "sites": [["Nb", "6c", 0.25, 0, 0.5], ["Al", "2a", 0, 0, 0]], "relaxed_in": "r²SCAN", "starting_structure": "a calculated one from the Materials Project"}, "ground_state": {"method": "r²SCAN", "program": "dft", "energy_above_hull_meV_per_atom": 37, "magnetic_order": "none"}, "notes_on_the_results": {"notes": ["Its heat of solution on Al is −0.61 eV, counted from bcc V (space group Im-3m), so dissolving it gives off heat. By these energies the host lies above a mixture of other phases, and so can't grow in equilibrium. The conditions that those would set stand in for its growth, with a chemical potential, counted from the element at 0 K, of −1.05 eV for Al. The heat would be 0.16 eV on Nb. At saturation the heat on Al is −0.46 eV, with chemical potentials, counted from the elements at 0 K, of −0.15 eV for V and −1.05 eV for Al, in equilibrium with elemental Nb, solid Nb₂Al from the Materials Project and solid NbV₂Al (structure by analogy). That heat depends on how stable solid NbV₂Al really is, for which only a predicted structure was used. With little or no cost even then, it may dissolve far beyond the dilute limit, or form a compound that isn't listed. The host lies 37 meV per atom above its competing phases of other formulas, and is taken as level with them for the chemical potentials, which is a convention: setting them by the host and some of those phases could move a heat by many times that much.", "With the V on Al, relaxing moves the nearest atoms: 12 Nb by 0.02 Å inwards. The V stays on the site, and as nearest neighbours has 12 Nb at 2.88 Å. By the cell's stress and the host's bulk modulus, each atom of V would shrink the crystal by 1.5 Å³, or 9% of a mean atom's volume. The V has next to no moment.", "On Nb the V would change the volume by −2.9 Å³, has a moment of 1.61 μB, and has 2 Nb at 2.60 Å and 4 Al at 2.88 Å.", "No site between the atoms was calculated. Each cell was relaxed again after the V had been pushed 0.3 Å off its place, so that no symmetry could hold it. That gained no more than 0.02 eV. A lower form may still have been missed. Zero-point motion and the entropy of vibrations are left out."]}, "run_times": {"this_property": ["Choice of a supercell: 3 s on 16 vCPUs (AMD EPYC).", "r²SCAN single point (8 atoms, 1,024 k-points): 6 s on 4 vCPUs (AMD EPYC).", "r²SCAN single point, 2 runs (8 atoms, 1,024 k-points): 8 s each on 4 vCPUs (AMD EPYC).", "r²SCAN single point, 4 runs (64 atoms): from 26 s (3×3×3 k-mesh, spin-polarised) to 2.9 min (128 k-points, spin-polarised) on 16 vCPUs, summing to 5.0 min.", "r²SCAN relaxation in a fixed cell, 9 runs (64 atoms, 3×3×3 k-mesh): from 14 s (4 steps) to 5.0 min (spin-polarised, 6 steps) on 16 vCPUs, summing to 14 min.", "Together these used 5.2 vCPU-hours.", "Its runs, timed or not, include those on the perfect crystal, but not any shared ones behind its elements' energies and its competing phases."]}}